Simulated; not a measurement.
{"formula": "SrSnBr4", "space_group": "C2/m", "property": "effective masses", "method": {"name": "r²SCAN+rVV10 without spin–orbit coupling or phonons, as the bare bands' conductivity masses, averaged over each edge's carriers at 300 K", "program": "The DFT code and BoltzTraP2 26.3.1", "known_error": "In our tests against HSE06 with spin–orbit coupling, r²SCAN's mean masses were 8% off for the electrons of 12 semiconductors and 13% off for the holes of nine, which were mostly too light."}, "notes": ["The layers lie in the bc plane.", "A carrier's mass is the harmonic mean over directions.", "The distance to the next band is the least at one k-point, among the states within 0.1 eV of the edge.", "Spin–orbit coupling on its heavy atoms can change the masses markedly.", "Coordinates of k are in the reciprocal axes of the conventional cell.", "The remaining notes are on the crystal's structure and ground state.", "The gap of a halide in r²SCAN+rVV10 is typically 25 to 35% too narrow, by our tests."], "values": {"electron_mass_mₑ": 0.61, "electron_masses_by_direction_mₑ": {"along b": 0.29, "at 14° from the normal to the ab plane": 0.91, "at 14° from a": 3.3}, "electron_mass_within_layers_mₑ": 0.48, "electron_density_of_states_mass_mₑ": 0.89, "effective_density_of_conduction_states_at_300_K_per_cm3": 2.1e+19, "conduction_bottom_at": "zone-boundary point k = (1, 0, 0)", "distance_to_the_next_conduction_band_eV": 1.21, "hole_mass_mₑ": 1.1, "hole_masses_by_direction_mₑ": {"normal to the ab plane": 0.79, "along b": 0.93, "along a": 2.9}, "hole_mass_within_layers_mₑ": 0.95, "hole_density_of_states_mass_mₑ": 2.0, "effective_density_of_valence_states_at_300_K_per_cm3": 7.2e+19, "valence_top_at": "near k = (0, 0.36, 0)", "distance_to_the_next_valence_band_eV": 1.26}, "structure": {"cell": {"a": 14.564, "b": 4.429, "c": 7.697, "beta": 121.79}, "sites": [["Sr", "2a", 0, 0, 0], ["Sn", "2d", 0, 0.5, 0.5], ["Br", "4i", 0.1298, 0, 0.7919], ["Br", "4i", 0.3713, 0, 0.6989]], "relaxed_in": "r²SCAN+rVV10", "starting_structure": "a calculated one, made by putting other elements into a structure from the Materials Project or the Crystallography Open Database and relaxing it with the learned potential PET-OMat"}, "ground_state": {"method": "r²SCAN+rVV10", "program": "dft", "energy_above_hull_meV_per_atom": 56, "magnetic_order": "none"}, "run_times": {"this_property": ["r²SCAN+rVV10 single point with band energies, 2 runs (6 atoms, 45 k-points): 5 s (bands at 1 k-point) and 10 s (bands at 82 k-points) on 4 vCPUs (Intel Xeon).", "r²SCAN+rVV10 single point with band energies, 4 runs (6 atoms, 45 k-points): from 5 s (bands at 297 k-points) to 9 s (bands at 320 k-points) on 16 vCPUs, summing to 28 s.", "BoltzTraP2, band interpolation and Boltzmann transport (6 atoms, 2 bands, 603 irreducible k-points): 6 s on 4 vCPUs (Intel Xeon).", "Together these used 8.9 vCPU-minutes."]}}